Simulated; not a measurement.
{"formula": "Sc3MgO", "space_group": "Pm", "property": "relaxed structure and formation energy", "method": {"name": "r²SCAN", "program": "dft", "known_error": "On compounds other than oxides and halides in our tests, it missed measured formation enthalpies by 0.06 eV per atom and volumes by 1.6% on average. Its competing phases and elements may have used any of our builds. Put on one zero, their energies agreed within 0.13 meV per atom in nine of ten, but about one magnetic run in fifty ended in another state."}, "notes": ["A learned potential took the relaxation's first steps, and DFT finished it. No distortion of lower symmetry was looked for, except any that an order of spins or orbitals brings, so the crystal may be unstable against one.", "The hull is built from a list of measured and predicted phases of these elements, in the same method. Most of those were relaxed by a learned potential and then loosely by DFT, which in a few left the potential's cell as it was.", "In our tests the cohesive energies of 22 transition metals missed by 0.4 eV per atom on average, and a compound carries its elements' errors in proportion.", "The states at the Fermi level are averaged over about 0.1 eV.", "A label such as Sc1 counts that element's sites, in the structure's order.", "The formation energy is relative to hcp Sc (ferromagnetic in r²SCAN, unlike the real metal; the moments lower that metal by about 40 meV per Sc atom), hcp Mg and O₂ molecules."], "caution": "Some of these results are doubtful; see the notes after them.", "values": {"formation_energy_eV_per_atom": -1.244, "energy_above_hull_meV_per_atom": 80, "cohesive_energy_eV_per_atom": 4.57, "band_gap_eV": 0.0, "states_at_fermi_level_per_eV_per_atom": 0.76, "unenhanced_sommerfeld_coefficient_mJ_per_K2_per_mol_of_atoms": 1.79, "density_g_per_cm3": 2.92, "volume_Å3_per_atom": 19.93, "magnetic_order": "ferromagnetic", "kind_of_order_is_decided_in_this_method": false, "net_moment_μB_per_formula_unit": 0.28, "dimensions_of_bonding": 3, "is_polar": true, "nearest_neighbours_Å": {"Sc–O": 1.98, "Sc–Mg": 3.23}, "neighbours": {"Sc1": "2 O at 1.98 and 2.25 Å (162° apart), 10 Sc at 3.12 to 3.48 Å and 2 Mg at 3.26 Å", "Sc2": "2 O at 2.05 and 2.27 Å (134° apart), 10 Sc at 3.15 to 3.46 Å and 2 Mg at 3.27 Å", "Sc3": "2 O at 2.06 and 2.25 Å (79° apart), 8 Sc at 3.15 to 3.48 Å and 4 Mg at 3.23 to 3.44 Å", "Sc4": "1 O at 2.23 Å, 8 Sc at 3.12 to 3.46 Å and 4 Mg at 3.25 to 3.46 Å", "Mg1 and Mg2": "10 Sc at 3.23 to 3.46 Å and 2 Mg at 3.28 to 3.34 Å", "O1": "4 Sc (1 at 1.98, 1 at 2.05 and 2 at 2.06 Å) [OSc₄ tetrahedron, angles 100 to 119°]", "O2": "6 Sc (2 at 2.23, 3 at 2.25 and 1 at 2.27 Å) [OSc₆ octahedron]"}, "lowest_mixture_of_other_formulas": [{"formula": "Sc4Mg3", "space_group": "I4/mmm", "share_of_atoms": 0.467, "formation_energy_eV_per_atom": -0.036, "structure_is_from": "Alexandria"}, {"formula": "Sc2O3", "space_group": "Ia-3", "share_of_atoms": 0.333, "formation_energy_eV_per_atom": -3.857, "structure_is_from": "the Materials Project"}, {"formula": "Sc", "share_of_atoms": 0.2}], "energy_above_that_mixture_meV_per_atom": 59}, "structure": {"cell": {"a": 5.253, "b": 6.526, "c": 5.814, "beta": 90.15}, "sites": [["Sc", "1a", 0, 0, 0], ["Sc", "1a", 0.4954, 0, 0.3687], ["Sc", "2c", 0.0114, 0.2448, 0.5312], ["Sc", "2c", 0.5194, 0.2423, 0.8392], ["Mg", "1b", 0.0131, 0.5, 0.0134], ["Mg", "1b", 0.5207, 0.5, 0.3593], ["O", "1a", 0.1074, 0, 0.3263], ["O", "1a", 0.7593, 0, 0.6783]], "relaxed_in": "r²SCAN", "before_relaxation": {"source": "a calculated one from the Alexandria database", "space_group": "Pm", "cell": {"a": 5.271, "b": 6.528, "c": 5.831, "beta": 90.07}, "sites": [["Sc", "1a", 0, 0, 0], ["Sc", "1a", 0.4984, 0, 0.368], ["Sc", "2c", 0.0124, 0.2458, 0.5338], ["Sc", "2c", 0.5177, 0.2433, 0.8405], ["Mg", "1b", 0.0123, 0.5, 0.013], ["Mg", "1b", 0.5207, 0.5, 0.3632], ["O", "1a", 0.1109, 0, 0.3261], ["O", "1a", 0.7597, 0, 0.6788]]}}, "notes_on_the_results": {"notes": ["The crystal lies 80 meV per atom above another structure of this formula, one from OQMD in space group Pm-3m. That structure has a formation energy of −1.324 eV per atom and 18.0 Å³ per atom, and is listed with 5 atoms in its primitive cell. On its own mesh of k-points, that structure's gap is zero in r²SCAN.", "The magnetic order is undecided, since the lowest states are too close to rank with confidence. DFT often gives a metal weak moments that the real one lacks, so this one's may not be real."]}, "run_times": {"relaxation_and_ground_state": ["The learned potential PET-MAD, first guess at the structure, which DFT may not use (10 atoms): 12 s on 4 vCPUs (AMD EPYC).", "r²SCAN single point, 2 runs (10 atoms): 30 s (160 k-points, light settings) and 86 s (48 k-points, spin-polarised) on 4 vCPUs (Intel Xeon).", "r²SCAN single point, 10 runs: from 8 s (10 atoms, 448 k-points) to 2.1 min (20 atoms, 90 k-points, spin-polarised, light settings) on 16 vCPUs, summing to 5.7 min.", "r²SCAN relaxation (10 atoms, 200 k-points, spin-polarised, 5 steps): 29 s on 16 vCPUs (AMD EPYC).", "r²SCAN single point with band energies (10 atoms, 448 k-points, bands at 328 k-points, spin-polarised): 2.9 min on 16 vCPUs (Intel Xeon).", "Together these used 2.6 vCPU-hours."]}}